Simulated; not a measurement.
{"formula": "ZnMnTe2", "space_group": "P-4m2", "property": "piezoelectric response", "method": {"name": "r²SCAN+rVV10, from the Berry phases and stresses of strained cells, the Born charges and the vibrations at Γ, at 0 K, with those charges from Berry phases, and with the electronic permittivity in PBEsol+U (U = 3.9 eV on Mn), in its magnetic order", "program": "dft", "known_error": "In our tests of r²SCAN on three crystals like wurtzite, d₃₃ was 2 to 20% from the measured one, and a soft crystal's coefficients, or those whose electrons' and atoms' parts largely cancel, can be much further off; none of those tests was on a magnet."}, "notes": ["The coefficients are the independent ones of one domain, in Voigt's notation, with x along a and y in the plane of a and b. e is for a held strain, and d for a free crystal. Both change sign in the inverted crystal.", "The values leave out spin–orbit coupling.", "The remaining notes are on the crystal's structure and ground state.", "Without a U, the gap in r²SCAN+rVV10 of a compound with moments on an open d shell can be several times too narrow.", "With spin–orbit coupling a gap in r²SCAN+rVV10 is usually too narrow, so it needn't be nearer the real one than the gap without.", "r²SCAN+rVV10 can choose the wrong magnetic order, or give one to a crystal that really has none."], "caution": "Some of these results are doubtful; see the notes after them.", "structure": {"cell": {"a": 4.34, "c": 6.246}, "sites": [["Zn", "1a", 0, 0, 0], ["Mn", "1c", 0.5, 0.5, 0.5], ["Te", "2g", 0, 0.5, 0.2419]], "relaxed_in": "r²SCAN+rVV10", "starting_structure": "a calculated one from the Materials Project"}, "values": {"largest_longitudinal_e_C_per_m2": 0.04, "largest_longitudinal_d_pC_per_N": 0.9, "largest_shear_d_pC_per_N": 3.2, "size_of_hydrostatic_d_pC_per_N": 0.0, "largest_longitudinal_g_mV_m_per_N": 9.8, "largest_thickness_coupling_k2_percent": 0.0, "largest_shear_thickness_coupling_k2_percent": 0.1, "largest_clamped_film_e31f_C_per_m2": 0.08, "largest_harvesting_figure_GPa": 0.06, "e_C_per_m2": {"e15": 0.01, "e31": 0.08}, "d_pC_per_N": {"d15": 0.7, "d31": 1.6}, "elastic_constants_GPa": {"C11": 72.7, "C12": 25.5, "C13": 40.0, "C33": 65.1, "C44": 21.9, "C66": 11.0}}, "ground_state": {"method": "r²SCAN+rVV10", "program": "dft", "energy_above_hull_meV_per_atom": 21, "magnetic_order": "antiferromagnetic"}, "notes_on_the_results": {"notes": ["Those differ slightly, which adds to the error of any difference between the runs, and can by itself fail a check.", "Perturbation theory here doesn't take r²SCAN with spin, so the electronic permittivity, on which k² and g rest in part, is PBEsol+U's. HSE06 gave no electronic permittivity. The response to a field didn't converge with the k-points of our usual mesh, and no finer one was run. So PBEsol stood in for HSE06, with a U of 3.9 eV on Mn. In our tests PBEsol+U's value was 8 to 34% above HSE06's in seven magnets, and 81% in one with a narrow gap, so it doesn't compare well with another crystal's in HSE06.", "The longitudinal e is largest in size along (x, y, z) = (0.82, 0.00, 0.58), at +0.04 C/m². Of that, +0.74 comes from the electrons with the atoms held, and −0.70 from the atoms' shifts.", "A plate's most nearly longitudinal thickness vibration has a coupling k² of under 0.1%, however the plate is cut. A shear thickness vibration's k² is up to 0.1%, with the normal along (x, y, z) = (0.50, 0.50, 0.71). Its motion is along (x, y, z) = (0.71, −0.71, 0.00), with an e of 0.05 C/m² in size and a stiffness at zero field of 22.8 GPa. The static permittivity along that normal is 10.2.", "In a film that its substrate holds in the plane, the transverse coefficient e₃₁,f, which is the charge on its faces for a stretch in the plane, is up to 0.08 C/m² in size, with the film's normal along c. With that normal, e₃₁,f is −0.08 C/m² for a stretch along (x, y, z) = (0.00, 1.00, 0.00), against +0.08 for one across that. Of the −0.08, −0.68 comes from the electrons with the atoms held, and +0.60 from the atoms' shifts, to which the vibration at 175 cm⁻¹ (81% Zn and 19% Te, by kinetic energy) gives +0.32. The harvesting figure e₃₁,f²/ε is up to 0.06 GPa, with the normal along c, where the film's relative permittivity is 10.2.", "In size, the largest longitudinal d is 0.9 pC/N, along (x, y, z) = (0.82, 0.00, 0.58). The largest voltage coefficient g of a plate with electrodes on its faces, which is d over the free crystal's permittivity, both along its normal, is 9.8 mV m/N, along (x, y, z) = (0.82, 0.00, 0.58). The largest shear coefficient of any cut is 3.2 pC/N in size, with the field along c, and the shear in the plane normal to the field. The crystal isn't polar, so an equal pressure on all sides gives no polarisation.", "No total e here reaches 0.1 C/m², and two programs' values can differ by 0.02 C/m², so e and the figures that follow from it are rough.", "For comparison, the crystal was relaxed again and calculated wholly in PBEsol, with a U of 3.9 eV on Mn, without dispersion forces. Its volume there is 1.5% larger. Its gap on the k-mesh is then 1.64 eV. That gives a largest longitudinal e of 0.04 C/m² and d of 0.9 pC/N. That relaxation, and any run in PBEsol with phonons or Berry phases, count in this record's times, but not in its values."]}, "run_times": {"this_property": ["r²SCAN+rVV10 finite-difference Γ-point phonons with their ground state (8 atoms, 75 k-points, spin-polarised): 97 s on 16 vCPUs (Intel Xeon).", "r²SCAN+rVV10 single point with Berry-phase polarisation, 3 runs (8 atoms, spin-polarised): from 10 s (5×5×5 k-mesh) to 22 s (6×6×6 k-mesh) on 4 vCPUs (AMD EPYC), summing to 51 s.", "r²SCAN+rVV10 single point with Berry-phase polarisation, 10 runs (8 atoms, spin-polarised): from 8 s to 29 s (both of those: 5×5×5 k-mesh) on 16 vCPUs, summing to 2.4 min.", "HSE06 single point (8 atoms, 16 k-points, spin-polarised): 13 s on 16 vCPUs (Intel Xeon).", "HSE06 DFPT permittivity and Born charges with their ground state (8 atoms, 16 k-points, spin-polarised): 7.3 min on 16 vCPUs (Intel Xeon).", "PBEsol+U single point, 2 runs (8 atoms, spin-polarised): 10 s (144 k-points) and 13 s (36 k-points) on 4 vCPUs.", "PBEsol+U single point (8 atoms, 144 k-points, spin-polarised): 16 s on 4 vCPUs (Intel Xeon).", "PBEsol+U single point with band energies, 2 runs (8 atoms, 144 k-points, spin-polarised): 22 s (bands at 13 k-points) and 41 s (bands at 49 k-points) on 4 vCPUs (Intel Xeon).", "PBEsol+U DFPT permittivity and Born charges with their ground state (8 atoms, 16 k-points, spin-polarised): 97 s on 4 vCPUs (Intel Xeon).", "PBEsol+U DFPT permittivity and Born charges with their ground state (8 atoms, 75 k-points, further k-points of its own for the field's response, spin-polarised): 56 s on 16 vCPUs (Intel Xeon).", "PBEsol+U relaxation (8 atoms, 36 k-points, spin-polarised, 5 steps): 10 s on 4 vCPUs (AMD EPYC 9R45).", "PBEsol+U single point with band energies (8 atoms, 144 k-points, bands at 49 k-points, spin-polarised): 36 s on 4 vCPUs (Intel Xeon 6975P-C).", "PBEsol+U single point with band energies (8 atoms, 144 k-points, bands at 13 k-points, spin-polarised): 8 s on 16 vCPUs (AMD EPYC).", "PBEsol+U DFPT Γ-point phonons, permittivity and Born charges with their ground state (8 atoms, 75 k-points, further k-points of its own for the field's response, spin-polarised): 31 s on 16 vCPUs (AMD EPYC).", "PBEsol+U single point with Berry-phase polarisation, 5 runs (8 atoms, 6×6×6 k-mesh, spin-polarised): 20 to 28 s each on 4 vCPUs, summing to 2.2 min.", "Together these used 4.0 vCPU-hours."]}}